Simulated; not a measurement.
{"formula": "RaGdAuSe3", "space_group": "Cmcm", "property": "Mössbauer parameters", "of": {"nucleus": "155Gd"}, "method": {"name": "r²SCAN+rVV10", "program": "dft", "known_error": "In our tests its isomer shifts missed 17 measured ones by 0.02 mm/s on average, of a range of 0.7."}, "notes": ["The parameters are for atoms at rest. Velocities are for the γ ray of 86.5 keV. The coupling is eQVzz, for the ground level's tabulated quadrupole moment Q of +1270 mb (Stone, IAEA, INDC(NDS)-0833, 2021).", "The isomer shift is against a source in SmPd₃, from the density at the nucleus by a straight line that is fitted to the measured shifts of 17 sites. Thirteen of those sites are in closely related silicides, and none is in an oxide. In our tests on three metals, Vzz was 0.4 to 1.6 times the measured one.", "Spin–orbit coupling is left out, which can move the gradients at and beside Gd and Au. In our tests it moved some heavy elements' by next to nothing, and Bi's in Bi₂Se₃ by over half.", "The gradients are those of the magnetic state, whose order, uneven filling of the orbitals or slight distortion can give a site a gradient or an asymmetry that the structure's symmetry forbids.", "The remaining notes are on the crystal's structure and ground state.", "Nearly all the compounds of Ra from which the hull is built are copies of like elements' compounds, so a missing competing phase is likelier than usual.", "The gap in r²SCAN+rVV10 is typically 20 to 30% too narrow, by our tests.", "r²SCAN+rVV10 can choose the wrong magnetic order, or give one to a crystal that really has none."], "values": {"sites": {"Gd": {"isomer_shift_mm_per_s": 0.59, "quadrupole_coupling_mm_per_s": 2.45, "Vzz_1e21_V_per_m2": 5.57, "asymmetry": 0.56, "Vzz_axis": "at 63° to its shortest bond (to Se)"}}}, "structure": {"cell": {"a": 4.272, "b": 14.402, "c": 10.761}, "sites": [["Ra", "4c", 0, 0.2502, 0.25], ["Gd", "4a", 0, 0, 0], ["Au", "4c", 0, 0.5378, 0.25], ["Se", "4c", 0, 0.926, 0.25], ["Se", "8f", 0, 0.3639, 0.5481]], "relaxed_in": "r²SCAN+rVV10", "starting_structure": "a guess, made by putting other elements into another crystal's structure, with its cell estimated from like compounds, by learned potentials and a fit to DFT's volumes"}, "ground_state": {"method": "r²SCAN+rVV10", "program": "dft", "energy_above_hull_meV_per_atom": 0, "magnetic_order": "antiferromagnetic"}, "notes_on_the_results": {"notes": ["No hyperfine field is given, since in our tests at Eu and Gd its contact part was 3 to 8 times the whole measured field."]}, "run_times": {"this_property": ["r²SCAN+rVV10 single point with electric field gradients (24 atoms, 96 k-points, spin-polarised): 11 min on 16 vCPUs (Intel Xeon)."]}}